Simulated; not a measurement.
{"formula": "Hg3SbAsS3", "space_group": "P2_1/c", "property": "Mössbauer parameters", "of": {"nucleus": "121Sb"}, "method": {"name": "r²SCAN+rVV10", "program": "dft", "known_error": "In our tests its isomer shifts missed 16 measured ones by 0.5 mm/s on average, and its quadrupole couplings missed 83 measured ones of various elements, three of them Sb's, by 10% in the median."}, "notes": ["The parameters are for atoms at rest. Velocities are for the γ ray of 37.13 keV. The coupling is eQVzz, for the ground level's tabulated quadrupole moment Q of −543 mb (Stone, IAEA, INDC(NDS)-0833, 2021).", "The isomer shift is against InSb, from the density at the nucleus by a straight line that is fitted to the measured shifts of 16 sites. In our tests that line put InSb itself at +0.47 mm/s, and not at zero. How well it ranks similar crystals hasn't been tested.", "Spin–orbit coupling is left out, which can move the gradients at and beside Hg and Sb. In our tests it moved some heavy elements' by next to nothing, and Bi's in Bi₂Se₃ by over half.", "The remaining notes are on the crystal's structure and ground state.", "The gap in r²SCAN+rVV10 is typically 20 to 30% too narrow, by our tests."], "structure": {"cell": {"a": 11.619, "b": 4.4, "c": 19.262, "beta": 125.19}, "sites": [["Hg", "4e", 0.0553, 0.2311, 0.4249], ["Hg", "4e", 0.2029, 0.7137, 0.3127], ["Hg", "4e", 0.2998, 0.135, 0.6813], ["Sb", "4e", 0.409, 0.6885, 0.5514], ["As", "4e", 0.0942, 0.1499, 0.6916], ["S", "4e", 0.1834, 0.6096, 0.5369], ["S", "4e", 0.3114, 0.0644, 0.4306], ["S", "4e", 0.4952, 0.0517, 0.6687]], "relaxed_in": "r²SCAN+rVV10", "starting_structure": "a measured one from the Crystallography Open Database"}, "values": {"sites": {"Sb": {"isomer_shift_mm_per_s": -4.76, "quadrupole_coupling_mm_per_s": 10.09, "Vzz_1e21_V_per_m2": -23.0, "asymmetry": 0.21, "Vzz_axis": "at 53° to its shortest bond (to S)"}}}, "ground_state": {"method": "r²SCAN+rVV10", "program": "dft", "energy_above_hull_meV_per_atom": 0, "magnetic_order": "none"}, "notes_on_the_results": {"notes": ["By Löwdin's projections, Sb's valence shell holds 1.82 s and 2.46 p electrons, of which the p orbital along the axis of Vzz holds 0.98 electrons, and the two across it 0.74 each on average. These counts move charge from anions to cations, so they compare only between sites with like neighbours, and to about 0.03 electron. In our tests such counts followed large changes of a gradient, but not always those of about 10%. In a few test crystals an s electron was worth about −19 mm/s of shift, and a p electron +1."]}, "run_times": {"this_property": ["r²SCAN+rVV10 single point with electric field gradients (32 atoms, 56 k-points): 30 s on 16 vCPUs (AMD EPYC).", "r²SCAN+rVV10 single point (32 atoms, 56 k-points): 47 s on 16 vCPUs (AMD EPYC).", "Together these used 21 vCPU-minutes."]}}